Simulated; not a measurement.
{"fragment": "cyclo[CH(O)CH2CHCHCHCH2CH2CH]", "formula": "C8H11O", "face": "Cu(111)", "about": "Part of a network of reactions for the thermal atomic layer deposition of Cu on itself. The slab was cut from the crystal at rev-vdW-DF2's lattice (a = 3.608 Å), and is 6.2 Å thick, with its lowest 50% of atoms held. In rev-vdW-DF2's tests of this slab with Cl, CO and an adatom, a finer k-mesh than the energies' moved an energy of adsorption by up to 0.02 eV (1.4%), a wider cell (where the site was the same) by 0.03 eV (2.2%), and more held layers by 0.04 eV (3.0%), where the percentages are of those energies' mean size.", "method": "Plane-wave PAW DFT. rev-vdW-DF2 made the structures and vibrations, from starts that learned potentials proposed, and r²SCAN+rVV10, optB88-vdW and RPBE are single points on those structures. optB88-vdW is close kin to rev-vdW-DF2, so their agreement shows little, and RPBE has no dispersion, so it binds large fragments too weakly. A star marks what is adsorbed. Each fragment is alone in its cell on a clean face, where a film that grows is crowded and rough. Energies are electronic, with no zero-point energy unless they say so. The slab is Cu64, with its lowest 32 atoms held, in a cell of 0.90 nm² by 22.5 Å, with a dipole correction. Its k-mesh is 2×2 shifted for structures and 4×4 shifted for energies, which are extrapolated from a Gaussian smearing of 0.2 eV. Each energy had a search for lower electronic states. rev-vdW-DF2's also tested for a magnet, and the other methods have spin only where it found one. Free molecules and solids were relaxed in rev-vdW-DF2 too, in cells and meshes of their own, and each method has one cutoff for them and the slab. Atoms count as bonded within 1.22 times the sum of their covalent radii plus 0.1 Å, and hollows of different stacking aren't told apart. Wavenumbers are with the slab held still, so by the reduced mass the stretch of a bond to one of its atoms is too low, by up to about half where that atom is much the lighter.", "search": "The learned potential PET-MAD relaxed 112 starts, which were made by docking it at random sites. It then tried 96 changes to the lowest. Another learned potential relaxed 144 more starts. DFT relaxed 5 of the proposed structures.", "known_errors": ["Against 9 binding energies of H, O and small molecules on Ru, Rh and Ir, derived from measurements, the mean absolute error was 0.33 eV (29% of the mean size) in rev-vdW-DF2, 0.49 (43%) in r²SCAN+rVV10, 0.33 (29%) in optB88-vdW and 0.29 (25%) in RPBE. In rev-vdW-DF2, all of them were too strong. RPBE's error is mostly that of NH₃ and two alkanes, which it binds too weakly or not at all. In rev-vdW-DF2, 7 differences between them of over 0.2 eV (0.61 on average) were 25% off, and 100% had the right sign. So rev-vdW-DF2 missed our pass mark (0.2 eV and 25%, with differences under 50% off and 85% right in sign). Trends between faces are barely tested. No measured case had a halogen, a precursor or a large ligand, or was on Mo or a compound.", "A random 75 early fragments were searched again, about three times as hard and from another seed. In rev-vdW-DF2 that found a state over 0.1 eV lower (3% of a mean formation energy) in 6 of them, by at most 0.8 eV. The larger ones among them had had about 50 to 65 starts on PET-MAD, where later ones have 112."], "first_starts_that_became_something_else_on_PET-MAD": {"[CH]1[CH][CH2][CH2][CH]2[O][CH]2[CH2][CH]1*": 13, "cyclo[C(O)CH2CHCHCHCH2CH2CH]* + H*": 10, "[O][CH]1[CH2][CH][CH]2[CH][CH2][CH2][CH]21*": 5, "cyclo[CH(CHCH2)CH(CHO)CH2CH2CH]*": 3, "others": 13}, "formation_energy_eV": {"reaction": "H2O(g) + 8 CH4(g) → cyclo[CH(O)CH2CHCHCHCH2CH2CH]* + 11.5 H2(g)", "rev-vdW-DF2": 8.89, "r²SCAN+rVV10": 9.38, "optB88-vdW": 8.78, "RPBE": 12.27, "range": "3.49 eV, 36% of their mean size (0.60 eV without RPBE)", "signs": "agree"}, "in_rev-vdW-DF2": {"bonded": "O to 2 Cu; C to 1 Cu (×4)", "bonds_to_the_slab_Å": {"O1–Cu(s)": [1.99, 2.0], "C4–Cu(s)": [2.03], "C12–Cu(s)": [2.12], "C14–Cu(s)": [2.38], "C16–Cu(s)": [2.16]}, "own_bonds_Å": {"O1–C2": 1.43, "C2–C4": 1.53, "C4–C6": 1.53, "C6–C9": 1.53, "C9–C12": 1.52, "C12–C14": 1.43, "C14–C16": 1.42, "C2–C18": 1.54, "C16–C18": 1.52}, "bader_charge_e": -0.98, "bader_charges_e": {"O1": -1.05, "C2": 0.52, "C4": -0.19, "C6": 0.04, "C9": 0.06, "C12": -0.13, "C14": -0.1, "C16": -0.13, "C18": 0.05}, "work_function_eV": {"clean": 5.02, "with_it": 4.09}, "d_band_centre_of_the_bonded_atoms_when_clean_eV": -2.44, "largest_move_of_a_slab_atom_Å": 0.2, "wavenumbers_cm-1": "59 82 104 170 185 216 253 265 287 297 324 364 448 463 511 599 633 705 722 756 786 799 831 852 864 946 952 985 1001 1019 1088 1111 1153 1165 1196 1219 1232 1238 1248 1268 1300 1321 1333 1340 1389 1397 1405 1435 1435 2676 2778 2808 2850 2868 2901 2921 2955 2968 2987 3006", "poses_and_their_eV_above_it_on_the_structures_mesh": [["O to 2 Cu; C to 1 Cu (×4)", 0.0], ["O to 2 Cu; C to 1 Cu (×3)", 0.1], ["O to 3 Cu; C to 1 Cu (×4)", 0.15], ["O to 3 Cu; C to 1 Cu (×2)", 0.33]], "structure_Å": "O1 0.00 0.00 1.57; C2 0.93 0.52 2.51; H3 0.91 -0.18 3.38; C4 2.35 0.48 1.94; H5 2.56 -0.62 1.86; C6 3.51 1.00 2.79; H7 3.58 0.39 3.71; H8 4.45 0.78 2.23; C9 3.57 2.48 3.22; H10 3.00 2.59 4.16; H11 4.61 2.69 3.49; C12 3.11 3.58 2.28; H13 3.73 4.48 2.38; C14 1.72 3.93 2.15; H15 1.55 5.02 2.01; C16 0.54 3.17 2.30; H17 -0.35 3.79 2.41; C18 0.43 1.86 3.07; H19 0.92 2.00 4.05; H20 -0.63 1.70 3.29; Cu(s) 0.60 -1.15 0.04; Cu(s) -0.68 1.12 0.08; Cu(s) 2.06 1.13 0.04; Cu(s) 3.28 3.35 0.18; Cu(s) 0.61 3.30 0.15"}, "run_times": ["a search for a fragment's poses with the learned potential PET-MAD (84 atoms): 1,365 s on 16 vCPUs (Intel Xeon).", "relaxations with a learned potential, and not DFT (84 atoms): 53 s on one shared H100.", "rev-vdW-DF2 relaxation of a slab, 6 runs (64 to 84 atoms): 33 to 594 s each on 16 vCPUs (AMD EPYC, Intel Xeon).", "rev-vdW-DF2 single point on a slab, with a search for lower electronic states, 3 runs (64 to 84 atoms): 61 to 668 s each on 16 vCPUs (AMD EPYC, Intel Xeon).", "r²SCAN+rVV10 single point on a slab, with a search for lower electronic states, 2 runs (64 to 84 atoms): 156 to 269 s each on 16 vCPUs (AMD EPYC).", "optB88-vdW single point on a slab, with a search for lower electronic states, 2 runs (64 to 84 atoms): 51 to 241 s each on 16 vCPUs (AMD EPYC, Intel Xeon).", "RPBE single point on a slab, with a search for lower electronic states, 2 runs (64 to 84 atoms): 42 to 54 s each on 16 vCPUs (AMD EPYC).", "rev-vdW-DF2 force constants of an adsorbate by finite differences in the DFT code, 4 runs (84 atoms): 324 to 1,251 s each on 16 vCPUs (AMD EPYC, Intel Xeon)."]}